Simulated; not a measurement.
{"formula": "PdAu2", "space_group": "R-3m", "property": "Mössbauer parameters", "of": {"nucleus": "197Au"}, "method": {"name": "r²SCAN", "program": "dft", "known_error": "Those of linear gold(I) were 11 to 38% too small, and those of square-planar gold(III) up to 1.9 mm/s off, most of all where the measured one is near zero."}, "notes": ["Spin–orbit coupling is left out, which can move the gradients at and beside Au. In our tests it moved some heavy elements' by next to nothing, and Bi's in Bi₂Se₃ by over half."], "caution": "Some of these results are doubtful; see the notes after them.", "structure": {"cell": {"a": 2.87, "c": 42.017}, "sites": [["Pd", "3a", 0, 0, 0], ["Pd", "3b", 0, 0, 0.5], ["Au", "6c", 0, 0, 0.1124], ["Au", "6c", 0, 0, 0.2788]], "relaxed_in": "r²SCAN", "starting_structure": "a calculated one from the Alexandria database"}, "values": {"sites": {"Au1": {"isomer_shift_mm_per_s": null, "quadrupole_splitting_mm_per_s": 0.02}, "Au2": {"isomer_shift_mm_per_s": null, "quadrupole_splitting_mm_per_s": null}}}, "ground_state": {"method": "r²SCAN", "program": "dft", "energy_above_hull_meV_per_atom": 48, "magnetic_order": "none"}, "notes_on_the_results": {"notes": ["The parameters are for atoms at rest. Velocities are for the γ ray of 77.3 keV. The splitting has the sign of eQVzz, for the ground level's tabulated quadrupole moment Q of +547 mb (Stone, IAEA, INDC(NDS)-0833, 2021). A site's number counts its element's sites in the structure's order.", "At Au1 the isomer shift comes out as −0.43 mm/s.", "At Au1, a coarser mesh of k-points changes the quadrupole splitting by 0.02 mm/s.", "So its gradient, in 10²¹ V/m², isn't given as a value: Vzz = +0.144 along c and η = 0.", "At Au2 the isomer shift comes out as −0.44 mm/s.", "At Au2 the calculation gives a quadrupole splitting of +0.01 mm/s, from Vzz = +0.107 along c and η = 0 (a coarser mesh of k-points changes it by 0.02 mm/s), with Vzz in 10²¹ V/m². The mesh changes the quadrupole splitting by more than its size, so it isn't given as a value.", "By Löwdin's projections in the DFT code, Au1's d orbitals hold 9.76 electrons, and dxy + dx²−y² − (dxz + dyz)/2 − dz² is 0.00, with z along the axis of Vzz; Au2's d orbitals hold 9.76 electrons, and dxy + dx²−y² − (dxz + dyz)/2 − dz² is 0.00, with z along the axis of Vzz. These counts move charge from anions to cations, so they compare only between sites with like neighbours, and to about 0.03 electron. A positive imbalance makes Vzz more positive, but uneven p orbitals, which aren't counted, often outweigh it.", "The isomer shift is against a source in Pt, from the density at the nucleus by a straight line that is fitted to the measured shifts of 12 sites. It misses those by nearly a fifth of their range, so the shift isn't given as a value.", "The remaining notes are on the crystal's structure and ground state.", "Another structure of this formula, one from Alexandria in space group C2/m, lies 42 meV per atom below the crystal."]}, "run_times": {"this_property": ["r²SCAN single point with electric field gradients (6 atoms, 4,232 k-points): 66 s on 4 vCPUs (Intel Xeon).", "r²SCAN single point with electric field gradients on a coarser k-mesh as a check (6 atoms, 1,936 k-points): 23 s on 4 vCPUs (Intel Xeon).", "r²SCAN single point (6 atoms, 1,323 k-points): 30 s on 4 vCPUs (Intel Xeon).", "Together these used 7.9 vCPU-minutes."]}}